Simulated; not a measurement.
{"formula": "Hf3Zr7Ga3Sb3", "space_group": "P-62m", "property": "optical response and colour of a metal", "method": {"name": "r²SCAN", "program": "dft", "known_error": "In our tests on 21 metals, its reflectance near 633 nm missed the measured one by 4 percentage points in the median, but by 19 to 28 in copper, TiN and AuAl₂, and in an earlier test by 38 in VN."}, "notes": ["The spectrum is that of independent particles, without local fields or spin–orbit coupling. The free electrons' damping isn't calculated, but taken as 0.1 eV. The transitions between bands are smeared by 0.1 eV, and their lifetimes, which would smooth peaks and dips, are left out.", "A reflectance is a flat surface's at normal incidence, and the colour is that of its mirror reflection in daylight. They and ε are means over polarisations. The film is free-standing and has that mean ε, and the sunlight is AM1.5G. The sphere is far smaller than the wavelength, and a value for a range is a mean over photon energy.", "The lowest plasmon is taken as the first energy at which ε₁ rises through zero with an ε₂ under 2, or under 5 if that zero is sharp. The strongest peak of energy loss can lie far higher. Over 8 eV ε₁ often grazes zero, so the plasmon can be many eV wide, and another zero could have counted. Its energy hasn't been tested against measurement."], "structure": {"cell": {"a": 8.285, "c": 5.676}, "sites": [["Hf", "3f", 0.2444, 0, 0], ["Zr", "3g", 0.7488, 0, 0.5], ["Zr", "4h", "1/3", "2/3", 0.2572], ["Ga", "3g", 0.3868, 0, 0.5], ["Sb", "3f", 0.6053, 0, 0]], "relaxed_in": "r²SCAN", "starting_structure": "a calculated one, made by putting other elements into a structure from the Materials Project or the Crystallography Open Database and relaxing it with the learned potential PET-OMat"}, "values": {"unscreened_plasma_energy_of_free_electrons_eV": 2.44, "least_unscreened_plasma_energy_over_polarisations_eV": 2.12, "polarisation_of_plasmon_and_onset": "along c", "lowest_plasmon_eV": 17.17, "interband_onset_eV": null, "reflectance_percent": {"450 nm": 51, "550 nm": 52, "633 nm": 51, "650 nm": 52}, "permittivity_at_633_nm": {"ε1": 4.4, "ε2": 21}, "interband_ε2": {"0.5 eV": 43, "0.75 eV": 35, "1 eV": 26, "1.25 eV": 26, "1.5 eV": 25, "2 eV": 21, "3 eV": 11, "5 eV": 11}, "colour_CIELAB": {"L*": 77, "a*": -1, "b*": 1, "C*": 2}, "sunlight_absorbed_by_an_opaque_piece_percent": 47, "daylight_through_a_10_nm_film_percent": 22, "width_of_hyperbolic_range_eV": 0.0, "absorption_of_a_small_sphere_in_water_um2_per_um3": {"400 to 700 nm": 15, "700 to 1350 nm": 4.7}, "mean_interband_ε2_from_800_to_2500_nm": 30}, "ground_state": {"method": "r²SCAN", "program": "dft", "energy_above_hull_meV_per_atom": 64, "magnetic_order": "none"}, "notes_on_the_results": {"notes": ["The free electrons' plasma energy is 2.44 eV (2.1 across c and 3.0 along c). The plasmon is given for light polarised along c, where the crystal conducts best. That polarisation's ε₁ first rises through zero at 1.03 eV, but with an ε₂ of 28 that is too damped to count as a plasmon. The lowest zero that is sharp, or has little loss, is the plasmon at 17.17 eV.", "For light polarised along c, the ε₂ of the transitions between bands is already over 1 at 0.3 eV, the lowest energy that is looked at, so no onset is given. A clear window, in which it stays under 1 just above the plasmon, is looked for only where the plasmon lies under 5 eV.", "At 633 nm, depending on the polarisation, it reflects 48% across c and 57% along c, a contrast of 9 points.", "The absorption of a small sphere of it in water has no strong, clear peak between 0.5 and 5 eV, but rises to 40 μm² per μm³ by 5 eV. The sphere's plasmon needs ε₁ near −3.5 and a small ε₂.", "From 0.46 eV to 1.02 eV, ε₁ is negative for one polarisation and positive for another, and that is the widest of several such stretches. But to count as hyperbolic it has to be larger in size than ε₂ in both, and no such range is 0.05 eV wide. Within that stretch it comes nearest at 0.80 eV, where ε is 14 + 30i across c and −18 + 39i along c."]}, "run_times": {"this_property": ["r²SCAN single point with independent-particle optics (16 atoms, 216 k-points, 271 bands, k·p interpolation between the k-points): 6.6 min on 4 vCPUs (Intel Xeon)."]}}